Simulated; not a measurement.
{"formula": "Li4CrSbPo2O12", "space_group": "P1", "property": "Bader charges", "method": {"name": "r²SCAN, with Bader's analysis of the density", "program": "our DFT code", "known_error": "In our tests on over 100 crystals, our DFT code's and VASP's mean charges of an element differed by 0.01 e in the median, and by about 0.3 e at most, in perchlorates, where our DFT code's match a calculation with all the electrons."}, "notes": ["Sites are numbered by element in the order of the structure's list, and are given only where an element's atoms differ by 0.05 e or more.", "A Bader charge is not an oxidation state: in a salt it's usually smaller, and in an alloy it also counts how the atoms share the space.", "Our own script averages the atoms' charges, and gives any maximum of the density on a bond between two like atoms of a non-metal or metalloid to those atoms.", "The values leave out spin–orbit coupling.", "The remaining notes are on the crystal's structure and ground state.", "Nearly all the compounds of Po from which the hull is built are copies of like elements' compounds, so a missing competing phase is likelier than usual.", "Without spin–orbit coupling, the gap in r²SCAN of a compound of Pb, Bi or Po can be far wider than the real one, as it is in PbTe and Bi₂Te₃.", "r²SCAN can choose the wrong magnetic order, or give one to a crystal that really has none."], "caution": "The crystal's structure or ground state is in some doubt; see the notes after the results.", "values": {"mean_charges_e": {"Li": 0.9, "Cr": 2.24, "Sb": 3.05, "Po": 2.54, "O": -1.17}, "charges_of_unlike_sites_e": {"Po1": 2.65, "Po2": 2.43, "O1": -0.95, "O2": -1.26, "O3": -0.91, "O4": -1.2, "O5": -1.24, "O6": -1.29, "O7": -1.3, "O8": -0.92, "O9": -1.27, "O10": -1.2, "O11": -1.25, "O12": -1.19}, "mean_basin_volumes_Å3": {"Li": 3.0, "Cr": 6.3, "Sb": 9.2, "Po": 15.3, "O": 13.8}}, "structure": {"cell": {"a": 5.194, "b": 5.612, "c": 7.713, "alpha": 84.38, "beta": 89.7, "gamma": 89.87}, "sites": [["Li", "1a", 0, 0, 0], ["Li", "1a", -0.0015, 0.9802, 0.4873], ["Li", "1a", 0.519, 0.5005, -0.0056], ["Li", "1a", 0.5165, 0.4971, 0.4916], ["Cr", "1a", 0.0163, 0.5657, 0.2686], ["Sb", "1a", 0.5058, 0.0793, 0.7843], ["Po", "1a", -0.0013, 0.5769, 0.7637], ["Po", "1a", 0.516, 0.0428, 0.2815], ["O", "1a", 0.1561, 0.6001, 0.073], ["O", "1a", 0.1809, 0.9234, 0.723], ["O", "1a", 0.1535, 0.3249, 0.3675], ["O", "1a", 0.3085, 0.7557, 0.374], ["O", "1a", 0.3549, 0.4104, 0.7232], ["O", "1a", 0.3572, 0.0982, 0.0192], ["O", "1a", 0.6491, 0.1164, 0.5497], ["O", "1a", 0.7242, 0.4733, 0.2266], ["O", "1a", 0.6955, 0.7852, 0.8755], ["O", "1a", 0.8758, 0.9116, 0.2395], ["O", "1a", 0.7958, 0.2705, 0.8821], ["O", "1a", 0.8572, 0.6303, 0.5241]], "relaxed_in": "r²SCAN", "starting_structure": "a guess, made by putting other elements into another crystal's structure, with its cell estimated from like compounds, by learned potentials and a fit to DFT's volumes"}, "ground_state": {"method": "r²SCAN", "program": "our DFT code", "energy_above_hull_meV_per_atom": 135, "magnetic_order": "antiferromagnetic", "kind_of_order_is_decided_in_this_method": false}, "notes_on_the_results": {"notes": ["The remaining notes are on the crystal's structure and ground state.", "The crystal's relaxation moved far from the starting structure.", "The magnetic order is undecided, since the lowest states are too close to rank with confidence.", "The ground state's band edges weren't searched for again with spin–orbit coupling, so its gap with that may be too wide."]}, "run_times": {"this_property": ["Our DFT code, r²SCAN single point with Bader charges (40 atoms, 96 k-points, spin-polarised): 7.9 min on 16 vCPUs (Intel Xeon)."]}}